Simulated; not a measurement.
{"material": "amorphous SiO₂/largely crystalline HfO₂ with an oxide layer of 75% Sc and 25% Mo", "family": "dipole layers between amorphous silica and largely crystalline hafnia", "design": {"dopant": "Sc", "codopant": "Mo", "share": 25}, "added_cations_1e14_per_cm2": {"Mo": 1.81, "Sc": 5.44}, "method": "Learned potentials made this structure. NEP89 quenched the two films, and PET-MAD relaxed them, and then, with every mass set to 25 u, melted the middle of the stack at 5000 K, held it at 3200 K for 4.5 ps, cooled it to 1400 K in 9 ps and then to 100 K, and relaxed it. r²SCAN at 500 eV (PAW, Γ point, dipole correction) then relaxed it for up to 12 steps, towards 0.12 eV/Å. Atoms tagged 0 stayed where the potentials put them, and those tagged 2 moved as one body. The undoped stacks' and crystalline oxides' values were calculated beforehand in the DFT code, with the same PAW files. A threshold shift is the vacuum step of a blank, which is the same stack with a layer of HfO₂, less this stack's.", "check_against_measurements": "This method missed its check: for six elements, differences between mean shifts were 0.32 V off, where 0.25 was allowed and predicting no change gives 0.44. That supports a large change's direction, and not its size. The other quantities are unchecked. No measured shift was compared for Mo. Measured with Sc alone, in other stacks: −0.05 V for a whole film of its oxide, with fixed charge taken out (Adachi et al., ECS Transactions 11(4), 157, 2007).", "limits": "There is no silicon channel, gate metal or fixed charge, and the layer was put at the interface by hand. The potentials have no explicit long-range electrostatics. PET-MAD's energies favour large dipoles more than r²SCAN's do, so it probably exaggerates differences between layers. The slab's free faces can set its gap. The melt's height is fixed by an assumed volume for each oxide, which the added thickness mostly repeats.", "note": "This is one small glass. Its step scatters from glass to glass by 0.6 to 1.2 V, depending on the layer, so only the mean of many is a prediction. A state's shares are as the DFT code divides it among the atoms, and another division would give other shares.", "zero_of_the_shifts": "The blank only adds HfO₂ to HfO₂, which should shift nothing, yet its vacuum step lies 0.26 ± 0.05 V from that of the stack with no layer, for an unknown cause. So the zero of these shifts is unsure by about that much, and those from the blank were mostly more negative than the measured ones. This layer's mean shift is negative from the blank and positive from the stack with no layer, so the calculation doesn't show which way it moves a threshold.", "threshold_shift_of_all_cells_V": {"mean": -0.052, "standard_error": 0.078, "cells": 125, "mean_from_the_stack_with_no_layer": 0.204}, "r2SCAN": {"vacuum_step_hafnia_less_silica_eV": -2.036, "slab_gap_eV": 2.301, "highest_filled_state_shares": {"O": 0.94, "Si": 0.01, "Hf": 0.02, "Sc": 0.04, "Mo": 0.0}, "lowest_empty_state_shares": {"O": 0.38, "Si": 0.01, "Hf": 0.02, "Sc": 0.03, "Mo": 0.56}, "threshold_shift_V": 0.746, "largest_force_left_eV_per_angstrom": 0.095, "dopants": {"Mo": {"effective_coordination_number": 4.65, "oxygen_bond_angstrom": 1.826, "share_of_its_oxygens_on_Si": 0.2, "share_of_its_oxygens_on_Hf": 0.3}, "Sc": {"effective_coordination_number": 4.81, "oxygen_bond_angstrom": 2.07, "share_of_its_oxygens_on_Si": 0.38, "share_of_its_oxygens_on_Hf": 0.43}}, "Si_O_Si_bridges": 42, "oxygens_on_one_Si": 12, "O_O_bonds": 0}, "structure_from_the_learned_potentials": {"cell_angstrom": [10.5, 10.5, 29.0], "elements": "O Si O Si O O O Si Si Si Si O O O O O O O Si O O O O O O O O Si Si O O O Si Si Si Si O O O O O Si O Si Si O O Si O O O Si Si Si O O Si O O O O O O O O O O Si Si O O Si O O O Hf Hf O O O O Hf Hf O O Hf O O O Hf Hf O Hf O O O O O O Hf Hf Hf O Hf Hf O O O O O O O O O Hf Hf Hf O O O O Hf Hf O O O Hf O O Hf O Hf Hf O Hf O O O O Hf O O O O Sc O O Sc O Mo O O O Sc O O O O O O O Mo O Sc O Sc Sc", "tags": "00011100100010000111001100100010110000110000111000011111110011111011111012211122112222122111112111222211121111111112222122222211112121212212222211111111111111111111111", "positions_angstrom": [[5.39, 8.342, 5.667], [2.246, 3.444, 5.75], [2.34, 6.485, 7.735], [2.325, 8.818, 11.295], [8.868, 5.125, 10.39], [8.45, 9.784, 16.873], [1.194, 2.421, 5.033], [0.856, 8.887, 6.249], [8.952, 4.009, 9.23], [4.861, 2.137, 6.365], [2.404, 6.354, 6.106], [0.125, 1.775, 7.358], [9.684, 9.515, 10.153], [1.341, 10.381, 5.812], [5.27, 7.155, 7.982], [6.27, 3.005, 6.377], [5.158, 4.375, 8.225], [3.795, 3.761, 10.272], [1.897, 1.322, 11.031], [5.773, 3.09, 15.152], [3.773, 2.955, 5.458], [7.704, 4.504, 8.261], [8.963, 9.84, 12.704], [6.995, 5.014, 14.011], [3.962, 6.274, 5.737], [1.108, 8.76, 7.846], [2.498, 7.943, 9.945], [6.443, 4.4, 7.23], [5.823, 9.786, 6.28], [7.312, 9.922, 5.691], [7.333, 0.18, 10.012], [1.628, 7.661, 5.51], [5.501, 4.397, 14.201], [7.355, 1.745, 10.428], [0.986, 2.712, 8.338], [5.941, 8.342, 8.838], [6.418, 5.698, 6.238], [5.719, 9.681, 7.909], [2.454, 10.339, 10.82], [0.862, 8.685, 12.024], [4.353, 1.982, 7.916], [0.433, 1.247, 5.854], [5.031, 0.62, 5.807], [8.786, 10.09, 6.244], [9.791, 8.92, 11.663], [5.267, 8.388, 10.284], [3.512, 8.324, 12.254], [1.553, 7.498, 8.748], [9.752, 8.802, 5.981], [9.444, 0.815, 5.392], [1.853, 4.984, 5.415], [3.553, 3.553, 11.876], [9.937, 6.224, 10.866], [4.312, 5.569, 16.691], [0.511, 1.46, 11.811], [3.059, 2.026, 11.945], [5.103, 8.576, 11.904], [5.956, 2.429, 9.993], [0.121, 3.906, 8.985], [8.699, 10.322, 7.86], [7.567, 8.254, 9.036], [8.563, 2.503, 9.649], [4.829, 3.946, 12.796], [0.301, 6.764, 9.579], [1.729, 1.937, 9.535], [2.088, 3.343, 7.349], [2.346, 4.431, 12.569], [8.343, 9.67, 9.262], [4.75, 3.085, 9.119], [7.714, 1.759, 11.998], [5.438, 10.106, 12.277], [5.295, 6.881, 6.38], [7.984, 1.432, 14.494], [7.796, 0.566, 23.963], [7.468, 9.316, 22.15], [4.858, 5.736, 19.901], [0.809, 1.729, 16.033], [6.249, 7.354, 16.064], [10.237, 0.571, 23.912], [4.939, 9.323, 21.953], [4.132, 1.08, 18.859], [2.269, 4.14, 18.671], [1.105, 4.066, 22.438], [2.545, 4.065, 23.965], [4.986, 7.571, 23.912], [8.942, 5.816, 23.538], [8.963, 3.978, 19.51], [7.796, 4.066, 23.967], [2.218, 2.316, 22.151], [10.162, 2.238, 19.806], [9.781, 6.174, 16.568], [5.899, 9.104, 18.103], [7.463, 4.58, 18.29], [6.124, 0.525, 20.351], [2.546, 0.565, 23.964], [9.434, 2.368, 16.428], [3.321, 6.797, 16.975], [8.748, 1.245, 19.064], [7.468, 2.318, 22.151], [3.69, 5.816, 23.54], [3.691, 9.315, 23.538], [6.355, 4.068, 22.44], [0.117, 0.352, 14.729], [10.144, 5.742, 19.833], [9.986, 9.296, 15.916], [2.218, 9.316, 22.15], [3.844, 3.697, 19.818], [8.749, 6.315, 18.443], [8.289, 4.732, 16.473], [0.928, 4.123, 20.313], [1.121, 2.481, 18.228], [6.412, 2.76, 18.045], [2.996, 6.029, 19.388], [0.824, 7.359, 20.077], [5.378, 2.346, 19.814], [1.104, 0.566, 22.439], [8.942, 2.317, 23.54], [10.237, 4.072, 23.909], [10.191, 2.323, 21.954], [0.476, 7.831, 16.997], [7.796, 7.566, 23.964], [1.106, 7.566, 22.436], [8.941, 9.316, 23.539], [2.546, 7.565, 23.963], [10.19, 9.326, 21.953], [10.189, 5.825, 21.953], [4.977, 9.447, 19.739], [2.813, 1.403, 16.61], [1.126, 0.781, 20.201], [1.98, 7.483, 18.336], [2.218, 5.815, 22.15], [2.179, 0.524, 18.483], [6.355, 7.566, 22.439], [5.658, 7.557, 20.263], [6.355, 0.566, 22.438], [3.006, 9.149, 18.976], [7.468, 5.816, 22.152], [10.237, 7.571, 23.909], [0.733, 10.438, 17.214], [3.691, 2.315, 23.54], [4.94, 2.322, 21.956], [4.986, 4.07, 23.911], [4.986, 0.568, 23.911], [4.939, 5.825, 21.955], [8.032, 3.321, 14.903], [1.422, 2.983, 14.536], [0.204, 5.534, 12.142], [7.137, 7.176, 14.253], [9.094, 7.49, 15.24], [0.741, 4.4, 13.559], [6.898, 9.267, 14.647], [0.534, 5.463, 14.962], [6.05, 0.627, 16.47], [9.601, 1.326, 13.096], [5.551, 5.527, 17.898], [3.565, 4.121, 17.07], [9.128, 7.433, 11.609], [4.624, 5.44, 15.102], [6.32, 4.26, 20.237], [4.227, 9.237, 15.785], [6.024, 7.527, 12.709], [5.852, 9.144, 16.217], [0.777, 5.497, 18.037], [7.965, 1.134, 17.252], [9.64, 3.495, 13.522], [4.725, 2.073, 16.603], [7.009, 0.16, 13.198]]}, "structure_after_r2SCAN": {"cell_angstrom": [10.5, 10.5, 29.0], "elements": "O Si O Si O O O Si Si Si Si O O O O O O O Si O O O O O O O O Si Si O O O Si Si Si Si O O O O O Si O Si Si O O Si O O O Si Si Si O O Si O O O O O O O O O O Si Si O O Si O O O Hf Hf O O O O Hf Hf O O Hf O O O Hf Hf O Hf O O O O O O Hf Hf Hf O Hf Hf O O O O O O O O O Hf Hf Hf O O O O Hf Hf O O O Hf O O Hf O Hf Hf O Hf O O O O Hf O O O O Sc O O Sc O Mo O O O Sc O O O O O O O Mo O Sc O Sc Sc", "tags": "00011100100010000111001100100010110000110000111000011111110011111011111012211122112222122111112111222211121111111112222122222211112121212212222211111111111111111111111", "positions_angstrom": [[5.39, 8.342, 5.667], [2.246, 3.444, 5.75], [2.34, 6.485, 7.735], [2.366, 8.81, 11.285], [8.862, 5.147, 10.386], [8.758, 9.752, 16.598], [1.194, 2.421, 5.033], [0.856, 8.887, 6.249], [8.952, 4.023, 9.231], [4.861, 2.137, 6.365], [2.404, 6.354, 6.106], [0.125, 1.775, 7.358], [9.708, 9.464, 10.125], [1.341, 10.381, 5.812], [5.27, 7.155, 7.982], [6.27, 3.005, 6.377], [5.158, 4.375, 8.225], [3.775, 3.748, 10.182], [1.978, 1.288, 10.956], [6.024, 3.066, 14.894], [3.773, 2.955, 5.458], [7.704, 4.504, 8.261], [8.996, 9.866, 12.657], [7.195, 5.003, 13.736], [3.962, 6.274, 5.737], [1.108, 8.76, 7.846], [2.495, 7.892, 9.965], [6.443, 4.4, 7.23], [5.823, 9.786, 6.28], [7.312, 9.922, 5.691], [7.388, 0.196, 10.048], [1.628, 7.661, 5.51], [5.712, 4.37, 13.951], [7.369, 1.763, 10.45], [0.986, 2.712, 8.338], [5.941, 8.342, 8.838], [6.418, 5.698, 6.238], [5.719, 9.681, 7.909], [2.546, 10.31, 10.761], [0.9, 8.713, 12.022], [4.353, 1.982, 7.916], [0.433, 1.247, 5.854], [5.031, 0.62, 5.807], [8.786, 10.09, 6.244], [9.828, 8.922, 11.647], [5.241, 8.444, 10.264], [3.543, 8.348, 12.27], [1.553, 7.498, 8.748], [9.752, 8.802, 5.981], [9.444, 0.815, 5.392], [1.853, 4.984, 5.415], [3.644, 3.54, 11.777], [9.955, 6.228, 10.838], [4.556, 5.51, 16.442], [0.575, 1.382, 11.695], [3.102, 2.031, 11.892], [5.131, 8.587, 11.889], [5.964, 2.422, 9.99], [0.121, 3.906, 8.985], [8.699, 10.322, 7.86], [7.562, 8.259, 9.055], [8.577, 2.527, 9.688], [4.998, 3.876, 12.59], [0.27, 6.785, 9.541], [1.786, 1.922, 9.482], [2.088, 3.343, 7.349], [2.536, 4.522, 12.472], [8.354, 9.671, 9.264], [4.772, 3.069, 9.09], [7.717, 1.806, 12.031], [5.503, 10.097, 12.312], [5.295, 6.881, 6.38], [8.198, 1.432, 14.535], [8.056, 0.5, 23.689], [7.728, 9.25, 21.876], [5.109, 5.67, 19.63], [1.078, 1.691, 15.82], [6.468, 7.238, 15.78], [10.497, 0.505, 23.638], [5.199, 9.256, 21.679], [4.418, 0.99, 18.62], [2.532, 4.081, 18.422], [1.366, 4.0, 22.164], [2.805, 3.998, 23.691], [5.246, 7.504, 23.638], [9.202, 5.75, 23.264], [9.226, 3.913, 19.265], [8.056, 4.0, 23.693], [2.479, 2.25, 21.876], [10.405, 2.165, 19.507], [10.001, 6.156, 16.352], [6.173, 9.039, 17.846], [7.726, 4.511, 18.049], [6.406, 0.457, 20.088], [2.806, 0.499, 23.69], [9.768, 2.428, 16.21], [3.565, 6.733, 16.748], [9.02, 1.217, 18.691], [7.728, 2.251, 21.877], [3.95, 5.749, 23.265], [3.951, 9.248, 23.264], [6.616, 4.001, 22.166], [0.34, 0.348, 14.519], [10.401, 5.676, 19.577], [10.279, 9.238, 15.664], [2.478, 9.25, 21.876], [4.127, 3.627, 19.541], [8.966, 6.248, 18.237], [8.495, 4.728, 16.221], [1.194, 4.062, 20.053], [1.401, 2.413, 17.986], [6.661, 2.687, 17.748], [3.249, 5.961, 19.145], [1.09, 7.291, 19.841], [5.665, 2.272, 19.534], [1.365, 0.5, 22.165], [9.202, 2.25, 23.266], [10.497, 4.005, 23.635], [10.451, 2.257, 21.68], [0.7, 7.779, 16.806], [8.057, 7.5, 23.69], [1.366, 7.5, 22.162], [9.201, 9.25, 23.265], [2.806, 7.498, 23.688], [10.45, 9.259, 21.679], [10.449, 5.759, 21.679], [5.241, 9.391, 19.482], [3.093, 1.366, 16.39], [1.38, 0.713, 19.944], [2.231, 7.43, 18.101], [2.478, 5.748, 21.876], [2.456, 0.458, 18.242], [6.615, 7.5, 22.164], [5.917, 7.492, 19.99], [6.615, 0.499, 22.164], [3.283, 9.078, 18.733], [7.728, 5.749, 21.878], [10.497, 7.505, 23.635], [1.047, 10.359, 16.962], [3.951, 2.249, 23.266], [5.201, 2.256, 21.682], [5.246, 4.004, 23.637], [5.247, 0.501, 23.636], [5.199, 5.758, 21.681], [8.254, 3.39, 14.676], [1.631, 2.959, 14.327], [0.323, 5.531, 12.03], [7.401, 7.157, 13.941], [9.347, 7.446, 15.0], [0.928, 4.388, 13.413], [7.137, 9.166, 14.45], [0.76, 5.438, 14.826], [6.244, 0.521, 16.111], [9.713, 1.29, 13.005], [5.797, 5.46, 17.638], [3.814, 4.064, 16.816], [9.169, 7.42, 11.666], [4.823, 5.388, 14.85], [6.593, 4.198, 19.965], [4.421, 9.095, 15.564], [6.055, 7.477, 12.597], [6.048, 9.002, 15.988], [1.024, 5.442, 17.799], [8.215, 1.104, 16.823], [9.83, 3.466, 13.326], [4.982, 2.012, 16.348], [7.02, 0.262, 13.263]]}, "run_times": ["melt and quench of 2 cells with the learned potential PET-MAD, 64 runs (167 atoms): 2,486 to 5,265 s each on 4 vCPUs (AMD EPYC, Intel Xeon).", "r²SCAN relaxation, 127 runs (167 atoms): 100 to 968 s each on 16 vCPUs (AMD EPYC, Intel Xeon).", "HSE06 single point, 4 runs (167 atoms): 435 to 449 s each on 16 vCPUs (AMD EPYC)."]}